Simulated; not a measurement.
{"formula": "Sc4CoPd2Ag", "space_group": "R-3m", "property": "electric field gradients and quadrupole couplings", "method": {"name": "r²SCAN", "program": "our DFT code", "known_error": "In our tests on 74 crystals, none a known magnet or with a U, 83 quadrupole couplings lay typically 10% from the measured ones, but small ones can be far off, and in four salts with nearly degenerate d orbitals Fe's Mössbauer splittings were mostly 1.6 to 3 times too large."}, "notes": ["The gradients are for atoms at rest. Vzz is the tensor's principal value of largest size. A coupling is the size of eQVzz/h, for the isotope's tabulated quadrupole moment Q (Stone, IAEA, INDC(NDS)-0833, 2021). A site's number counts its element's sites in the structure's order.", "The gradient at Pd is what is left of large parts that cancel. In our repeats of gradients over 0.3 × 10²¹ V/m² that passed our other checks, our DFT code's and VASP's sizes differed by over a quarter at 3 of 36 sites of Pd and 12 of 55 of Pt.", "The gradients are those of the magnetic state, whose order, uneven filling of the orbitals or slight distortion can give a site a gradient or an asymmetry that the structure's symmetry forbids. Where it makes a site's atoms differ, the largest is given. An NQR line leaves out the hyperfine field of that order, which would split it.", "The remaining notes are on the crystal's structure and ground state.", "r²SCAN puts the magnetic metals Cr, Fe and Co too low in energy beside many of their compounds, so one that has been made can seem unstable, most of all where that element is among its competing phases.", "r²SCAN can give a metal moments that are too large, or that the real one lacks, and can choose the wrong order."], "caution": "Some of these results are doubtful; see the notes after them.", "values": {"sites": {"Sc1": {"Vzz_1e21_V_per_m2": -0.17, "asymmetry": 0.0, "Vzz_axis": "along c (along its bonds to Co and Pd)", "isotope": "45Sc", "quadrupole_coupling_size_MHz": 0.878, "highest_NQR_line_MHz": 0.188}, "Sc2": {"Vzz_1e21_V_per_m2": 0.22, "asymmetry": 0.0, "Vzz_axis": "along c (along its bonds to Ag and Pd)", "isotope": "45Sc", "quadrupole_coupling_size_MHz": 1.2, "highest_NQR_line_MHz": 0.256}, "Co": {"Vzz_1e21_V_per_m2": 1.34, "asymmetry": 0.0, "isotope": "59Co", "quadrupole_coupling_size_MHz": 13.6, "highest_NQR_line_MHz": 2.91}, "Pd": {"Vzz_1e21_V_per_m2": -0.38, "asymmetry": 0.0, "isotope": "105Pd", "quadrupole_coupling_size_MHz": 6.14, "highest_NQR_line_MHz": 1.84}, "Ag": {"Vzz_1e21_V_per_m2": -1.87, "asymmetry": 0.0}}}, "structure": {"cell": {"a": 4.655, "c": 22.853}, "sites": [["Sc", "6c", 0, 0, 0.1195], ["Sc", "6c", 0, 0, 0.3705], ["Co", "3a", 0, 0, 0], ["Pd", "6c", 0, 0, 0.2498], ["Ag", "3b", 0, 0, 0.5]], "relaxed_in": "r²SCAN", "starting_structure": "a calculated one from the Alexandria database"}, "ground_state": {"method": "r²SCAN", "program": "our DFT code", "energy_above_hull_meV_per_atom": 34, "magnetic_order": "antiferromagnetic"}, "notes_on_the_results": {"notes": ["At Co, Pd and Ag, a coarser mesh of k-points may change the gradient by up to a quarter, or by 0.04 × 10²¹ V/m² where it is small."]}, "run_times": {"this_property": ["Our DFT code, r²SCAN single point with electric field gradients, 6 runs (16 atoms, spin-polarised): from 29 s (392 k-points) to 53 s (784 k-points) on 16 vCPUs (AMD EPYC), summing to 4.3 min."]}}